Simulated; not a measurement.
{"formula": "C4H8AgNO3S2", "space_group": "P2_1/c", "property": "band gap under pressure", "method": {"name": "r²SCAN+rVV10, from cells of slightly less and more volume with the shape and atoms relaxed, at 0 K", "program": "dft", "known_error": "In our tests of r²SCAN on nine mostly stiff crystals without moments, the gap's dE/d ln V was on average 1.0 eV from the measured one and its dE/dP 7 meV per GPa, though a soft crystal's error per GPa can be many times that."}, "notes": ["Its molecules, chains or layers are only weakly bound to one another, so the modulus, and any slope per GPa, is rough.", "The remaining notes are on the crystal's structure and ground state.", "r²SCAN+rVV10 puts Cu's and Ag's filled d levels too high, so such a compound's gap is typically 0.6 to 1.1 eV too narrow, and can close."], "values": {"gap_slope_with_pressure_meV_per_GPa": -140, "gap_slope_with_log_volume_eV": 2.09, "least_direct_gap_slope_with_log_volume_eV": 2.09, "hydrostatic_bulk_modulus_GPa": 15.0}, "structure": {"cell": {"a": 6.729, "b": 7.774, "c": 17.143, "beta": 113.03}, "sites": [["Ag", "4e", 0.2166, 0.0128, 0.0027], ["C", "4e", 0.0162, 0.1716, 0.3552], ["C", "4e", 0.1448, 0.6327, 0.1053], ["C", "4e", 0.1774, 0.5093, 0.6985], ["C", "4e", 0.3655, 0.7112, 0.1537], ["O", "4e", 0.1857, 0.7168, 0.8738], ["O", "4e", 0.4678, 0.7168, 0.4867], ["O", "4e", 0.4916, 0.1643, 0.6209], ["N", "4e", 0.3864, 0.7201, 0.9124], ["H", "4e", 0.0457, 0.6286, 0.2108], ["H", "4e", 0.0822, 0.6746, 0.0389], ["H", "4e", 0.1702, 0.108, 0.3897], ["H", "4e", 0.1544, 0.1298, 0.1963], ["H", "4e", 0.1655, 0.493, 0.1059], ["H", "4e", 0.2443, 0.556, 0.7639], ["H", "4e", 0.428, 0.6729, 0.2204], ["H", "4e", 0.4795, 0.6721, 0.1263], ["S", "4e", 0.0861, 0.1027, 0.8552], ["S", "4e", 0.3714, 0.5553, 0.6529]], "relaxed_in": "r²SCAN+rVV10", "starting_structure": "a measured one from the Crystallography Open Database"}, "ground_state": {"method": "r²SCAN+rVV10", "program": "dft", "energy_above_hull_meV_per_atom": 391, "band_gap_eV": 2.89, "magnetic_order": "none"}, "notes_on_the_results": {"notes": ["With 2% less and more volume (steps of 0.02 in ln V), and the shape and atoms relaxed, the pressure changes by +0.32 and −0.28 GPa, which is a bulk modulus of 15.0 GPa. Each 1% of volume changes a by 0.46%, b by 0.36% and c by 0.17%, and the angles too.", "The r²SCAN+rVV10 gap changes by −41 meV when squeezed and by +42 meV when stretched, so dE/d ln V is 2.09 eV and dE/dP is −139.7 meV per GPa.", "The gap stays direct, so the least direct gap has nearly the same slope."]}, "run_times": {"this_property": ["r²SCAN+rVV10 relaxation in a fixed cell, 9 runs (76 atoms, 48 k-points): from 22 s (1 step) to 3.0 min (5 steps) on 16 vCPUs, summing to 11 min.", "r²SCAN+rVV10 single point with band energies, 3 runs (76 atoms, 12 k-points): from 19 s (bands at 36 k-points) to 24 s (bands at 34 k-points) on 16 vCPUs (AMD EPYC), summing to 66 s.", "Together these used 3.2 vCPU-hours."]}}